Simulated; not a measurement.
{"formula": "Bi7O5F11", "space_group": "C2", "property": "relaxed structure and ground state", "method": {"name": "r²SCAN", "program": "ABINIT 10.8.3", "in_general": "The crystal is relaxed with density functional theory in ABINIT, a plane-wave PAW code, using r²SCAN, a meta-GGA functional, with spin. DFT starts from a learned potential's guess (PET-MAD or PET-OMat) where that lies near the starting structure, and from the starting structure too where the guess goes far. A few collinear magnetic orders are tried wherever a moment survives, and the relaxation keeps the starting symmetry unless such an order lowers it. All this is at 0 K, for perfectly ordered crystals, without zero-point energy, spin–orbit coupling, a Hubbard U or long-range dispersion forces. ABINIT's PAW files are the JTH set, which was made with PBE.", "caveats": ["Spin–orbit coupling, which is left out, may narrow this gap. In our tests on 266 insulators with bismuth, pooled over methods from PBE and r²SCAN to hybrids and G₀W₀, it took 0.45 eV off the gap in the median, and up to 1.7.", "With this program's PAW files, the formation energies of some oxides, nitrides and fluorides lay 0.04 to 0.07 eV per atom from another program's in tests."]}, "values": {"volume_Å3_per_atom": 14.89, "density_g_per_cm3": 8.49, "formation_energy_eV_per_atom": -2.193, "band_gap_eV": 4.51, "least_direct_gap_eV": 4.53, "magnetic_order": "none"}, "structure": {"cell": {"a": 13.537, "b": 5.538, "c": 9.184, "beta": 95.74}, "sites": [["Bi", "2a", 0, 0, 0], ["Bi", "4c", 0.0694, 0.6078, 0.7115], ["Bi", "4c", 0.1253, 0.024, 0.4206], ["Bi", "4c", 0.1929, 0.5944, 0.1391], ["O", "2b", 0, 0.8107, 0.5], ["O", "4c", 0.0575, 0.8231, 0.2258], ["O", "4c", 0.1068, 0.7287, 0.95], ["F", "2b", 0, 0.3048, 0.5], ["F", "4c", 0.0582, 0.332, 0.2175], ["F", "4c", 0.1419, 0.9732, 0.6919], ["F", "4c", 0.1787, 0.243, 0.9816], ["F", "4c", 0.1894, 0.6584, 0.465], ["F", "4c", 0.2444, 0.9674, 0.2422]], "relaxed_in": "r²SCAN", "starting_structure": "a measured one from the Crystallography Open Database", "before_relaxation": {"space_group": "C2", "cell": {"a": 13.524, "b": 5.529, "c": 9.189, "beta": 96.17}, "sites": [["Bi", "2a", 0, 0, 0], ["Bi", "4c", 0.0689, 0.6034, 0.7129], ["Bi", "4c", 0.1258, 0.0182, 0.4208], ["Bi", "4c", 0.1939, 0.5904, 0.1396], ["O", "2b", 0, 0.7394, 0.5], ["O", "4c", 0.076, 0.8084, 0.23], ["O", "4c", 0.101, 0.7234, 0.958], ["F", "2b", 0, 0.3204, 0.5], ["F", "4c", 0.053, 0.3134, 0.215], ["F", "4c", 0.141, 0.9934, 0.703], ["F", "4c", 0.181, 0.2354, 0.983], ["F", "4c", 0.195, 0.6744, 0.446], ["F", "4c", 0.245, 0.9864, 0.233]]}}, "measured": ["Measured at 293 K: a = 13.524 Å, b = 5.529 Å, c = 9.189 Å and β = 96.17° (European Journal of Solid State and Inorganic Chemistry 31, 943, 1994; COD 6000685). The relaxed volume is 0.3% larger. In the measured cell, the relaxed fractional coordinates put the farthest atom 0.38 Å from its measured place. One F atom's nearest neighbours in the measured crystal include O at 2.32 Å, and in the relaxed one those two lie 2.80 Å apart."], "notes_on_the_results": {"notes": ["Relaxed Bi₇O₅F₁₁: space group C2, 23 atoms in the primitive cell, 14.89 Å³ per atom, 8.49 g/cm³", "Neighbours: Bi1 has 4 O (2 at 2.17 and 2 at 2.35 Å) and 4 F (2 at 2.77 and 2 at 2.79 Å). Bi2 has 3 O (1 at 2.21, 1 at 2.30 and 1 at 2.36 Å) and 5 F at 2.26 to 2.93 Å [1 more F at 3.42 Å]. Bi3 has 6 F at 2.22 to 2.72 Å and 2 O at 2.23 and 2.25 Å. Bi4 has 2 O at 2.13 and 2.43 Å and 5 F at 2.30 to 2.68 Å [1 more F at 3.02 Å]. O1 and O2 have 4 Bi at 2.21 to 2.43 Å. O3 has 3 Bi (1 at 2.13, 1 at 2.17 and 1 at 2.30 Å). F1 and F2 have 4 Bi at 2.44 to 2.77 Å. F3 and F6 have 3 Bi at 2.26 to 2.68 Å. F4 has 3 Bi (1 at 2.30, 1 at 2.42 and 1 at 2.79 Å, the nearest two 124° apart). F5 has 3 Bi (1 at 2.22, 1 at 2.72 and 1 at 2.93 Å). The shortest Bi–Bi distance is 3.58 Å.", "DFT ends in this structure both from the starting structure and from a learned potential's guess.", "Formation energy: −2.193 eV per atom, from rhombohedral Bi (space group R-3m), O₂ molecules and F₂ molecules.", "Magnetism: no moments survive from a start with parallel spins.", "Band gap (r²SCAN): 4.51 eV, indirect, from a point near k = (0, 0.35, 0.5) to the zone-boundary point k = (1, 0, 0). The least direct gap is 4.53 eV, at the zone-boundary point k = (1, 0, 0). Spin–orbit coupling, which is left out, may narrow this gap. In our tests on 266 insulators with bismuth, pooled over methods from PBE and r²SCAN to hybrids and G₀W₀, it took 0.45 eV off the gap in the median, and up to 1.7. Here k is in the reciprocal axes of the conventional cell."]}, "run_times": {"this_calculation": ["The learned potential PET-MAD, first guess at the structure, which DFT may not use (23 atoms): 12 s on 4 vCPUs (AMD EPYC).", "ABINIT, r²SCAN single point, 3 runs (23 atoms): from 10 min (16 k-points, spin-polarised, light settings) to 16 min (72 k-points) on 16 vCPUs (AMD EPYC), summing to 37 min.", "The learned potential PET-OMat, finite-difference Hessian to precondition DFT's relaxation, 2 runs (23 atoms): 13 to 14 s each on 4 vCPUs (AMD EPYC).", "ABINIT, r²SCAN relaxation, 2 runs (23 atoms): 16 min (16 k-points, 3 steps) and 1.7 h (12 k-points, 10 steps) on 16 vCPUs (AMD EPYC).", "ABINIT, r²SCAN single point with band energies (23 atoms, 30 k-points, bands at 128 k-points): 27 min on 16 vCPUs (AMD EPYC).", "Together these used 49 vCPU-hours."]}}